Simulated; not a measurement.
{"fragment": "CH2NH2", "formula": "CH4N", "face": "PtSi(011)", "about": "Part of a network of reactions for the thermal atomic layer deposition of PtSi on itself. The slab was cut from the crystal at rev-vdW-DF2's lattice (a = 5.657, b = 3.626, c = 5.967 Å), and is 8.2 Å thick, with its lowest 50% of atoms held and Si outermost. In rev-vdW-DF2 it had the lowest surface energy of 37 endings of 9 low-index faces that aren't polar, each in its smallest cell, at chemical potentials midway between those of the film's equilibria with its two neighbouring solids. In rev-vdW-DF2's tests of this slab with Cl, CO and an adatom, a finer k-mesh than the energies' moved an energy of adsorption by up to 0.02 eV (1.4%), and more held layers by 0.11 eV (9.7%), where the percentages are of those energies' mean size.", "method": "Plane-wave PAW DFT. rev-vdW-DF2 made the structures and vibrations, from starts that learned potentials proposed, and r²SCAN+rVV10, optB88-vdW and RPBE are single points on those structures. optB88-vdW is close kin to rev-vdW-DF2, so their agreement shows little, and RPBE has no dispersion, so it binds large fragments too weakly. A star marks what is adsorbed. Each fragment is alone in its cell on a clean face, where a film that grows is crowded and rough. Energies are electronic, with no zero-point energy unless they say so. The slab is Pt48Si48, with its lowest 48 atoms held, in a cell of 1.58 nm² by 25 Å, with a dipole correction. Its k-mesh is 2×2 shifted for structures and 2×2 shifted for energies, which are extrapolated from a Gaussian smearing of 0.2 eV. Each energy had a search for lower electronic states. rev-vdW-DF2's also tested for a magnet, and the other methods have spin only where it found one. Free molecules and solids were relaxed in rev-vdW-DF2 too, in cells and meshes of their own, and each method has one cutoff for them and the slab. Atoms count as bonded within 1.22 times the sum of their covalent radii plus 0.1 Å, and hollows of different stacking aren't told apart. Wavenumbers are with the slab held still, so by the reduced mass the stretch of a bond to one of its atoms is too low, by up to about half where that atom is much the lighter.", "search": "The learned potential PET-MAD relaxed 40 starts, which were made by docking it at random sites. It then tried 16 changes to the lowest. Another learned potential relaxed 96 more starts. DFT relaxed 5 of the proposed structures.", "known_errors": ["Against 9 binding energies of H, O and small molecules on Ru, Rh and Ir, derived from measurements, the mean absolute error was 0.33 eV (29% of the mean size) in rev-vdW-DF2, 0.49 (43%) in r²SCAN+rVV10, 0.33 (29%) in optB88-vdW and 0.29 (25%) in RPBE. In rev-vdW-DF2, all of them were too strong. RPBE's error is mostly that of NH₃ and two alkanes, which it binds too weakly or not at all. In rev-vdW-DF2, 7 differences between them of over 0.2 eV (0.61 on average) were 25% off, and 100% had the right sign. So rev-vdW-DF2 missed our pass mark (0.2 eV and 25%, with differences under 50% off and 85% right in sign). Trends between faces are barely tested. No measured case had a halogen, a precursor or a large ligand, or was on Mo or a compound.", "A random 75 early fragments were searched again, about three times as hard and from another seed. In rev-vdW-DF2 that found a state over 0.1 eV lower (3% of a mean formation energy) in 6 of them, by at most 0.8 eV. The larger ones among them had had about 50 to 65 starts on PET-MAD, where later ones have 112."], "formation_energy_eV": {"reaction": "CH4(g) + NH3(g) → CH2NH2* + 1.5 H2(g)", "rev-vdW-DF2": 0.18, "r²SCAN+rVV10": 0.08, "optB88-vdW": 0.19, "RPBE": 0.84, "range": "0.76 eV, 236% of their mean size (0.11 eV without RPBE)", "signs": "agree"}, "in_rev-vdW-DF2": {"bonded": "C to 1 Si; N to 1 Si", "bonds_to_the_slab_Å": {"C1–Si(s)": [1.96], "N4–Si(s)": [2.07]}, "own_bonds_Å": {"C1–H2": 1.1, "C1–H3": 1.1, "C1–N4": 1.52, "N4–H5": 1.03, "N4–H6": 1.03}, "bader_charge_e": -0.59, "bader_charges_e": {"C1": -0.33, "H2": 0.05, "H3": 0.04, "N4": -1.13, "H5": 0.4, "H6": 0.39}, "work_function_eV": {"clean": 5.07, "with_it": 4.22}, "largest_move_of_a_slab_atom_Å": 0.2, "poses_and_their_eV_above_it_on_the_structures_mesh": [["C to 1 Si; N to 1 Si", 0.0], ["C to 1 Si; N to 1 Si", 0.02], ["C to 1 Si; N to 1 Pt", 0.1], ["C to 1 Si", 0.11]], "structure_Å": "C1 0.00 0.00 1.69; H2 0.79 -0.71 1.99; H3 -0.06 0.80 2.45; N4 -1.32 -0.76 1.69; H5 -2.09 -0.10 1.86; H6 -1.33 -1.44 2.47; Si(s) 0.40 0.71 -0.09; Si(s) -1.83 -1.65 -0.11"}, "run_times": ["a search for a fragment's poses with the learned potential PET-MAD (102 atoms): 168 s on 16 vCPUs (Intel Xeon).", "relaxations with a learned potential, and not DFT (102 atoms): 13 s on one shared H100.", "rev-vdW-DF2 relaxation of a slab, 6 runs (96 to 102 atoms): 43 to 608 s each on 16 vCPUs (AMD EPYC, Intel Xeon).", "rev-vdW-DF2 single point on a slab, with a search for lower electronic states, 3 runs (96 to 102 atoms): 25 to 1,287 s each on 16 vCPUs (AMD EPYC, Intel Xeon).", "r²SCAN+rVV10 single point on a slab, with a search for lower electronic states, 2 runs (96 to 102 atoms): 137 to 685 s each on 16 vCPUs (AMD EPYC, Intel Xeon).", "optB88-vdW single point on a slab, with a search for lower electronic states, 2 runs (96 to 102 atoms): 42 to 60 s each on 16 vCPUs (AMD EPYC).", "RPBE single point on a slab, with a search for lower electronic states, 2 runs (96 to 102 atoms): 25 to 39 s each on 16 vCPUs (AMD EPYC).", "rev-vdW-DF2 force constants of an adsorbate by finite differences in the DFT code (102 atoms): 676 s on 16 vCPUs (AMD EPYC)."]}